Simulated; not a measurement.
{"formula": "MgV4Ru5", "space_group": "P4/mmm", "property": "magnetic ground state among collinear orders", "method": {"name": "r²SCAN", "program": "dft", "known_error": "On metals of V to Ni other than oxides and halides in our tests, it told rightly whether a magnet has a net moment or is an antiferromagnet in 82 of 96, made strong magnets' net moments 14% too large on average, and gave moments to 13 of 22 that have no magnetic order. Its competing phases and elements may have used any of our builds. Put on one zero, their energies agreed within 0.13 meV per atom in nine of ten, but about one magnetic run in fifty ended in another state."}, "notes": ["The moments are spins alone, and a site's is that within a sphere whose radius is about 0.4 of its atom's shortest bond.", "A label such as V1 counts that element's sites, in the structure's order.", "The polarisation is averaged over about 0.1 eV.", "Moments that are too large can reverse the polarisation's sign, as they do in iron.", "In our tests r²SCAN made most magnetic metals' net moments too large, a few by over half. A weak moment can be several times too large, and even a large one may not be real."], "caution": "Some of these results are doubtful; see the notes after them.", "values": {"magnetic_order": "ferromagnetic", "kind_of_order_is_decided_in_this_method": false, "net_moment_μB_per_formula_unit": 1.47, "magnetisation_T": 0.12, "site_moments_μB": {"V1": 0.33, "V2": 0.59, "Ru1": -0.06, "Ru2": -0.11, "Ru3": -0.12}, "spin_polarisation_at_fermi_level_percent": 57, "list_of_orders": [{"order": "spins opposed in none of the V2–V2 pairs at 2.99 Å, none at 3.02 Å and all of the V1–V1 pairs at 6.13 Å", "energy_meV_per_magnetic_atom": -0.2}, {"order": "parallel spins", "energy_meV_per_magnetic_atom": 0}, {"order": "spins opposed in none of the V2–V2 pairs at 2.99 Å, all at 3.02 Å and all of the V1–V1 pairs at 6.13 Å", "energy_meV_per_magnetic_atom": 3.8}]}, "structure": {"cell": {"a": 2.994, "c": 15.288}, "sites": [["Mg", "1a", 0, 0, 0], ["V", "2g", 0, 0, 0.2006], ["V", "2g", 0, 0, 0.4011], ["Ru", "1d", 0.5, 0.5, 0.5], ["Ru", "2h", 0.5, 0.5, 0.1159], ["Ru", "2h", 0.5, 0.5, 0.3067]], "relaxed_in": "r²SCAN", "starting_structure": "a calculated one from the Alexandria database"}, "ground_state": {"method": "r²SCAN", "program": "dft", "energy_above_hull_meV_per_atom": 7}, "notes_on_the_results": {"notes": ["By their coarse meshes of k-points, the list's energies can be several meV off.", "The magnetic order is undecided, since the lowest states are too close to rank with confidence. One of them has opposed spins and no net moment, and the values are for another. DFT often gives a metal weak moments that the real one lacks, so this one's may not be real.", "No state is clearly lower than this one, of those found from 27 collinear starts. The list's distances and energies, per V, are from rougher runs with fewer k-points, on the structure relaxed from parallel spins. With the full k-points, and relaxed only where that promised a gain, the best other state lies 0.1 meV per V lower. That is so slight that parallel spins are shown by convention. The list leaves out further states, from +4.0 up."]}}